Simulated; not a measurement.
{"title": "GaCH₃(g) → GaCH₃*, on InAs(001)-β2(2×4)", "sort": "adsorption of a growth species", "process": "epitaxy on InAs from the vapour, or its doping, pretreatment or contamination", "equation": "GaCH₃(g) → GaCH₃*", "surface": "InAs(001)-β2(2×4): two As dimers on top and one in a trench. It is clean. In the equation, * marks a group on the surface.", "molecules": ["monomethylgallium"], "series": [{"series": "adsorption of a growth species, as the crystal changes (reaction: GaCH₃(g) → GaCH₃*; face: (001)-β2(2×4); cover: none)", "what_changes": "the crystal", "here": "InAs"}, {"series": "adsorption of a growth species, as the face changes (reaction: GaCH₃(g) → GaCH₃*; crystal: InAs; cover: none)", "what_changes": "the face", "here": "(001)-β2(2×4)"}, {"series": "adsorption of a growth species, as the reaction changes (crystal: InAs; face: (001)-β2(2×4); cover: none)", "what_changes": "the reaction", "here": "GaCH₃(g) → GaCH₃*"}], "method": {"slab": "The slab has 7 atomic layers, and was built at the bulk's r²SCAN+rVV10 lattice constants. Its lowest two layers are held, as is the underside's ending of H on three dangling bonds in four. The top's reconstruction and cover were chosen, and weren't tested against others. For this record DFT relaxed all but the 56 held atoms of the slab's 124 (In₄₄As₅₆H₂₄), in a periodic cell of 17.20 by 17.20 Å at 90° (2.96 nm²) that is 27.5 Å high.", "dft": "Plane-wave PAW DFT in our DFT code, with a cutoff of 510 eV (around which the plane waves fade out), the single k-point (0.25, 0.25), Gaussian smearing of 0.02 eV and a dipole correction. Each gas is one molecule in a box, at the same cutoff. Structures were converged on r²SCAN+rVV10's own forces, to 0.03 eV/Å unless a doubt says otherwise, by our optimiser, in which a learned potential only chooses the next point. Each energy is then a single point with a search for lower electronic states, magnetic ones included. The values in HSE06-D3(BJ), rev-vdW-DF2 and RPBE are such single points on r²SCAN+rVV10's structures, and not those methods' own minima or saddles. RPBE has no dispersion term, so can put a state that dispersion binds, as it does a large adsorbed molecule, far too high.", "search": "Where a state's sites or forms were searched, that was done with the potential PET-MAD (PET-MAD-S 1.6, learned from r²SCAN without spin), with D3(BJ) added. DFT relaxed the lowest few, and its lowest is given, passing over any that were seen to have split or swapped atoms. A lower form may exist. Further starts, with the atom inside an opened dimer, were built by rule."}, "known_errors": ["This sort of step hasn't been checked against measurements. Where 17 of our saddles' energies from the gas were set against experiments, mostly for small molecules on silicon and metals, r²SCAN+rVV10 was off by 0.38 eV on average (70% of their mean size), and too low in 16. On the same structures the error was 0.30 eV (55%) in rev-vdW-DF2, 0.28 eV (51%) in RPBE.", "On our structures, mostly of non-metals, VASP's single points repeated 133 of r²SCAN+rVV10's barriers to 0.008 eV on average (1% of their mean size), and 159 reaction energies to 0.012 eV (1%). A finer k-mesh moved such values by under 0.01 eV on average (under 1%), and by 0.17 eV at most.", "Energies are electronic ones, extrapolated to no smearing, with no zero-point, thermal or entropy terms and no spin–orbit coupling. They hold for this slab and coverage, and the slab's size wasn't varied for this case."], "doubts": ["Some of these results are doubtful; see the notes after them."], "values": [{"quantity": "adsorption energy", "definition": "The energy with the molecule in the lowest place that was found, less that of the surface and the molecule apart, so it's negative where it binds. No path from the gas was calculated.", "eV": {"r²SCAN+rVV10": -2.81, "HSE06-D3(BJ)": -2.89, "rev-vdW-DF2": -2.19, "RPBE": -1.56}, "agreement": "The slab's 3 methods with dispersion agree on the sign, and span 0.70 eV, or 25% of r²SCAN+rVV10's value. RPBE, without dispersion, has the same sign as r²SCAN+rVV10."}], "states": {"about": "All of these are r²SCAN+rVV10's, unless a key names another method. An atom's number is its place in the cell, and a bonded neighbour is any atom within about 1.3 times the sum of the covalent radii, which at a saddle can be a mere contact. Bader's charges are left out where their basins were doubtful, and on a slab with covalent bonds between like atoms, where their signs can mislead. Löwdin's are on another scale, and are too positive by the electrons that their orbitals miss, as their mean shows. A slab's gap and edges are those of the whole thin slab at its k-points, surface states and underside included, so they aren't the material's own. Those points omit Γ, so they can overstate even the slab's gap, and serve only to compare states. Where a molecule has no bound empty level, its LUMO is a state of its box. The dipole is the whole cell's, and is positive where its positive end is on top.", "each": [{"state": "the surface", "formula": "In₄₄As₅₆H₂₄", "forms_relaxed_by_dft": 1, "loewdin_charges_e": {"mean of all atoms": 0.03}, "gap_eV": {"r²SCAN+rVV10": 1.1, "HSE06-D3(BJ)": 1.47}, "band_edges_from_the_vacuum_eV": {"r²SCAN+rVV10": {"highest_filled": -5.26, "lowest_empty": -4.15}, "HSE06-D3(BJ)": {"highest_filled": -5.45, "lowest_empty": -3.98}}, "dipole_e_Å": -0.65}, {"state": "GaCH₃ in the gas", "formula": "GaCH₃", "bonded_neighbours_Å": {"Ga1": "C2 2.02", "C2": "H5 1.10, H3 1.10, H4 1.10, Ga1 2.02"}, "loewdin_charges_e": {"Ga1": 0.39, "C2": -0.82, "mean of all atoms": 0.03}, "homo_lumo_gap_eV": {"r²SCAN+rVV10": 3.1, "HSE06-D3(BJ)": 3.63}}, {"state": "GaCH₃ on the surface", "formula": "GaIn₄₄As₅₆CH₂₇", "forms_relaxed_by_dft": 12, "bonded_neighbours_Å": {"Ga125": "C126 1.99, As24 2.41, As28 2.41", "C126": "H127 1.09, H129 1.09, H128 1.10, Ga125 1.99"}, "loewdin_charges_e": {"Ga125": 0.4, "C126": -0.74, "mean of all atoms": 0.03}, "gap_eV": {"r²SCAN+rVV10": 1.1, "HSE06-D3(BJ)": 1.47}, "band_edges_from_the_vacuum_eV": {"r²SCAN+rVV10": {"highest_filled": -5.21, "lowest_empty": -4.11}, "HSE06-D3(BJ)": {"highest_filled": -5.41, "lowest_empty": -3.94}}, "dipole_e_Å": -0.59, "positions_Å": "As24 15.20 -0.14 13.33; As28 15.11 4.40 13.31; Ga125 14.62 2.12 13.93; C126 13.32 2.06 15.43; H127 12.75 2.98 15.52; H128 12.66 1.19 15.32; H129 13.87 1.91 16.36"}]}, "notes_on_the_results": {"doubts": ["With the molecule on it, the slab's own As24–As28 parted, so the adsorption energy includes that opening."]}, "run_times": ["relaxations with the learned potential PET-MAD and D3(BJ) (129 atoms): 272 s on 8 vCPUs (Intel Xeon).", "r²SCAN+rVV10 relaxation in our DFT code, with the learned potential PET-MAD choosing the steps, 13 runs (124 to 129 atoms): 123 to 742 s each on 16 vCPUs (AMD EPYC, Intel Xeon).", "r²SCAN+rVV10 single point in our DFT code, with a search for lower electronic states, 12 runs (124 to 129 atoms): 288 to 982 s each on 16 vCPUs (AMD EPYC, Intel Xeon).", "rev-vdW-DF2 single point in our DFT code, with a search for lower electronic states, 2 runs (124 to 129 atoms): 191 to 558 s each on 16 vCPUs (AMD EPYC, Intel Xeon).", "RPBE single point in our DFT code, with a search for lower electronic states, 2 runs (124 to 129 atoms): 175 to 193 s each on 16 vCPUs (AMD EPYC).", "HSE06-D3(BJ) single point in our DFT code, with a search for lower electronic states, 2 runs (124 to 129 atoms): 47 to 48 s each on one H100.", "r²SCAN+rVV10 relaxation of a molecule in our DFT code, with the learned potential PET-MAD choosing the steps (5 atoms): 16 s on 8 vCPUs (AMD EPYC).", "r²SCAN+rVV10 single point of a molecule in our DFT code, with a search for lower electronic states (5 atoms): 24 s on 8 vCPUs (AMD EPYC).", "rev-vdW-DF2 single point of a molecule in our DFT code, with a search for lower electronic states (5 atoms): 12 s on 8 vCPUs (AMD EPYC).", "RPBE single point of a molecule in our DFT code, with a search for lower electronic states (5 atoms): 10 s on 8 vCPUs (AMD EPYC).", "HSE06-D3(BJ) single point of a molecule in our DFT code, with a search for lower electronic states (5 atoms): 21 s on 8 vCPUs (AMD EPYC).", "ωB97M-V single point of a molecule in our DFT code, with a search for lower electronic states (5 atoms): 65 s on 8 vCPUs (AMD EPYC).", "a run of our DFT code that needed more memory (129 atoms): 265 s on 16 vCPUs (AMD EPYC).", "r²SCAN+rVV10 single point in our DFT code, with a search for lower electronic states (129 atoms): 360 s on 32 vCPUs (Intel Xeon)."]}